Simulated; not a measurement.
{"formula": "KNi2In9", "space_group": "P6/mmm", "property": "electric field gradients and quadrupole couplings", "method": {"name": "r²SCAN", "program": "our DFT code", "known_error": "In our tests on 74 crystals, 83 quadrupole couplings of various elements lay typically 10% from the measured ones, and within 25% four times in five, though small ones can be far off."}, "notes": ["The gradients are for atoms at rest. Vzz is the tensor's principal value of largest size. A coupling is the size of eQVzz/h, for the isotope's tabulated quadrupole moment Q (Stone, IAEA, INDC(NDS)-0833, 2021). A site's number counts its element's sites in the structure's order.", "Spin–orbit coupling is left out, which can move the gradients at and beside In. In our tests it moved some heavy elements' by next to nothing, and Bi's in Bi₂Se₃ by over half.", "The gradient at Ni is less sure than the known error says. In our repeats of gradients over 0.3 × 10²¹ V/m² that passed our other checks, our DFT code's and VASP's sizes differed by over a quarter at 17 of 48 sites of Ni and 12 of 44 of Ir, against 4% of all others."], "caution": "Some of these results are doubtful; see the notes after them.", "structure": {"cell": {"a": 8.742, "c": 4.339}, "sites": [["K", "1a", 0, 0, 0], ["Ni", "2c", "1/3", "2/3", 0], ["In", "3f", 0.5, 0, 0], ["In", "6m", 0.209, 0.418, 0.5]], "relaxed_in": "r²SCAN", "starting_structure": "a measured one from the Crystallography Open Database"}, "values": {"sites": {"K": {"Vzz_1e21_V_per_m2": -0.15, "asymmetry": 0.0, "isotope": "39K", "quadrupole_coupling_size_MHz": 0.219, "highest_NQR_line_MHz": 0.109}, "Ni": {"Vzz_1e21_V_per_m2": -1.12, "asymmetry": 0.0, "isotope": "61Ni", "quadrupole_coupling_size_MHz": 4.4, "highest_NQR_line_MHz": 2.2}, "In1": {"Vzz_1e21_V_per_m2": -23.4, "asymmetry": 0.41, "Vzz_axis": "at right angles to c (towards a neighbouring Ni)", "isotope": "115In", "quadrupole_coupling_size_MHz": 437, "highest_NQR_line_MHz": 71.8}, "In2": {"Vzz_1e21_V_per_m2": 1.14, "asymmetry": 0.81, "Vzz_axis": "at right angles to c", "isotope": "115In", "quadrupole_coupling_size_MHz": 21.3, "highest_NQR_line_MHz": 3.35}}}, "ground_state": {"method": "r²SCAN", "program": "our DFT code", "energy_above_hull_meV_per_atom": 11, "magnetic_order": "none"}, "notes_on_the_results": {"notes": ["At In2, a coarser mesh of k-points changes the gradient by 15%.", "By Löwdin's projections, In1's p orbital along the axis of Vzz holds 0.86 electrons, and the two across it 0.60 each on average; In2's p orbital along the axis of Vzz holds 0.65 electrons, and the two across it 0.70 each on average. These counts move charge from anions to cations, so they compare only between sites with like neighbours, and to about 0.03 electron. In our tests such counts followed large changes of a gradient, but not always those of about 10%.", "At K and Ni, a coarser mesh of k-points may change the gradient by up to a quarter, or by 0.04 × 10²¹ V/m² where it is small.", "Where the asymmetry is near 1, Vzz's sign and axis say little."]}, "run_times": {"this_property": ["Our DFT code, r²SCAN single point with electric field gradients (12 atoms, 960 k-points): 13 s on 16 vCPUs (AMD EPYC).", "Our DFT code, r²SCAN single point with electric field gradients (12 atoms, 432 k-points): 24 s on 4 vCPUs (AMD EPYC).", "Our DFT code, r²SCAN single point (12 atoms, 396 k-points): 32 s on 4 vCPUs (AMD EPYC).", "Together these used 7.2 vCPU-minutes."]}}